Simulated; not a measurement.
{"material": "IrO₂ on Si(111)", "family": "metallic compounds on silicon and germanium", "design": {"semiconductor": "Si", "face": "(111)", "contact": "IrO2"}, "name": "IrO₂ on Si(111)", "semiconductor": "Si", "semiconductor_face": "(111)", "contact": "IrO2", "contact_structure": "rutile type", "contact_space_group": "P4_2/mnm", "spin": "none, so any magnetic order is left out", "terminating_element": null, "segregated_element": null, "method": "Periodic cells of alternating semiconductor and contact, each with two interfaces and its own orientation of the contact, which takes the strain. The learned potential PET-MAD chose each cell's endings and arrangement. Our DFT code then relaxed all but the semiconductor's middle in r²SCAN (PAW, 480 eV). A barrier joins r²SCAN's Fermi level to the bulk's HSE06 band edges through the electrostatic potential in that middle, with spin–orbit coupling in the valence edge. It and the interface energy are means of the cell's two interfaces. The interface energy is against the bulk semiconductor and the strained contact, whose strain energy is the learned potential's, at the chemical potentials given, and against the pure element for any added atoms. A relaxation has settled once its forces are under 0.12 eV/Å and the next step promises under 0.03 eV, or once they are under 0.35 eV/Å and two steps have gained under 0.03 eV.", "check_against_measurements": {"summary": "This method failed its comparison with measurements on such contacts. Against published barriers of 12 compound contacts on Si and Ge, half of them sputtered nitrides and most with one reading, it was 0.30 eV off (root mean square). The difference between two contacts was 0.36 eV off, which is worse than the 0.26 eV of predicting none, and had the right sign in only 7 of 18 pairs that differ by 0.2 eV or more. Three of the nitrides, including the worst miss, had an amorphous layer at the interface, which the calculation lacks, but it fails without them too. SiGe and interface energies are unchecked. So these values are this method's, and aren't known to be a real contact's.", "properties": {}}, "notes": ["every interface is clean and at 0 K; the search lets the outer 3 to 4 Å of each crystal mix, which for a reactive metal can take up most or all of the contact, as that may be only 11 Å thick", "the search is short and can miss the lowest arrangement, and the barriers have no image lowering or band bending", "the k-mesh is shifted to leave out the zone's centre, so states at a band's very edge aren't sampled; a negative barrier means that the Fermi level lies in the band, and its size is rough", "VASP supplied the band edges' small steps from the k-mesh to the true extrema, and the spin–orbit shift"], "caution": "Some of these results are doubtful; see the notes after them.", "electron_barrier_eV": 0.56, "hole_barrier_eV": 0.55, "hse06_band_gap_eV": 1.12, "interface_energy_J_per_m2": -5.72, "values_are": "means over the cells", "cells_without_a_result": 0, "barrier_standard_error_eV": 0.14, "barrier_standard_error_is": "from the difference between a cell's two interfaces", "chemical_potentials_against_the_elements_eV": {"Si": 0.0, "Ir": -1.42, "O": -0.71}, "cells": [{"contact_face": "(111)", "contact_strains_percent": [5.0, 0.2], "area_angstrom2": 89.7, "formula": "Ir28O69Si117", "electron_barrier_eV": 0.64, "hole_barrier_eV": 0.48, "interface_energy_J_per_m2": -5.78, "rough_electron_barriers_at_the_semiconductors_upper_and_lower_faces_from_the_field_in_its_middle_eV": [0.72, 0.56], "depth_of_the_deepest_atom_whose_bonding_differs_from_the_bulks_angstrom": 3.9, "k_mesh": [4, 2, 1], "largest_force_eV_per_angstrom": 0.254, "relaxation_settled": true, "thickest_mixed_layer_angstrom": 5.0, "contact_atoms": 97, "contact_atoms_over_3.6_angstrom_from_the_semiconductors": 24, "structure_from_the_learned_potential": {"lattice_angstrom": [[0.0, 6.662, 0.0], [-13.463, -3.331, 0.0], [-2.018, 0.984, 36.943]], "species": ["O", "O", "Ir", "O", "O", "O", "O", "O", "Ir", "O", "O", "Ir", "O", "O", "Si", "Si", "O", "Si", "Si", "Ir", "O", "O", "O", "O", "Si", "Si", "Si", "O", "Si", "O", "O", "O", "Si", "O", "Si", "Si", "Ir", "O", "Ir", "Si", "Si", "Si", "O", "O", "Si", "Si", "Si", "Si", "Si", "Si", "Si", "Si", "Si", "Si", "Si", "Si", "Si", "Si", "Si", "Si", "Si", "Si", "Si", "Si", "Si", "Si", "Si", "Si", "Si", "Si", "Si", "Si", "Si", "Si", "Si", "Si", "Si", "Si", "Si", "Si", "Si", "Si", "Si", "Si", "Si", "Si", "Si", "Si", "Si", "Si", "Si", "Si", "Si", "Si", "Si", "Si", "Si", "Si", "Si", "Si", "Si", "Si", "Si", "Si", "Si", "Si", "Si", "Si", "Si", "Si", "Si", "Si", "Si", "Si", "Si", "Si", "Si", "Si", "Si", "Si", "Si", "Si", "Si", "Si", "Si", "Si", "Si", "Si", "Si", "Si", "Si", "Si", "Ir", "Si", "Si", "Si", "Si", "Si", "Ir", "Si", "O", "Si", "Si", "Ir", "O", "O", "O", "O", "O", "Si", "O", "O", "O", "Si", "Si", "Si", "O", "Si", "Si", "Si", "O", "O", "O", "O", "Ir", "O", "Ir", "O", "O", "O", "Ir", "O", "O", "O", "Ir", "Ir", "Ir", "Ir", "O", "O", "O", "O", "O", "O", "Ir", "Ir", "Ir", "O", "O", "O", "O", "O", "O", "Ir", "Ir", "Ir", "O", "O", "O", "O", "O", "O", "Ir", "Ir", "Ir", "O", "O", "O", "O", "O", "O", "Ir", "Ir", "Ir"], "cartesian_positions_angstrom": [[-7.684, -0.734, -14.202], [-9.772, 1.046, -14.047], [-9.676, -0.95, -14.049], [-0.682, 3.753, -13.932], [-9.552, 3.729, -13.93], [-5.034, 4.364, -13.863], [-2.588, -0.632, -13.836], [-7.214, 2.125, -13.626], [-0.54, 5.647, -13.806], [-0.698, 1.115, -13.711], [-11.623, -0.522, -13.564], [-5.171, 2.352, -13.568], [-3.158, 2.14, -13.966], [-5.533, 0.196, -13.378], [-2.281, 0.916, -13.352], [-7.276, 0.516, -13.164], [-11.984, 2.208, -13.841], [-11.136, 1.042, -12.969], [-5.311, -1.32, -12.618], [-9.946, -2.32, -12.097], [-6.742, -1.502, -11.917], [-10.063, 1.297, -11.641], [-2.571, 0.696, -11.715], [-4.157, 5.314, -11.502], [-0.28, 5.372, -11.544], [-8.466, 1.144, -11.21], [-5.09, 2.437, -11.186], [-12.454, 0.85, -11.544], [-8.023, -2.061, -11.034], [-1.522, 4.521, -10.904], [-10.878, -1.336, -10.765], [-5.105, 0.836, -10.778], [-3.71, -0.006, -10.688], [-3.568, 2.866, -10.636], [-12.313, -0.645, -10.497], [-1.967, 3.061, -10.296], [-0.54, 1.13, -10.618], [-8.28, -0.496, -10.127], [-7.361, 2.792, -9.852], [-8.06, -0.368, -8.432], [-0.065, 0.248, -8.526], [-9.182, 2.915, -8.396], [-6.811, 0.698, -8.353], [-10.421, 3.965, -8.328], [-5.524, 3.409, -8.332], [-3.601, 0.045, -8.305], [-11.83, 0.102, -8.278], [-1.888, 3.409, -8.022], [-5.48, 1.228, -7.5], [-7.493, 4.253, -7.46], [-9.784, 0.879, -7.48], [-3.765, 4.568, -7.444], [-11.711, -2.09, -7.486], [-0.075, 4.714, -7.464], [-1.834, 1.197, -7.381], [-7.693, 4.442, -5.104], [-3.846, 4.442, -5.104], [-5.77, 1.11, -5.104], [0.0, 4.442, -5.104], [-1.923, 1.11, -5.104], [-9.616, 1.11, -5.104], [-11.539, -2.221, -5.104], [-5.77, -1.11, -4.318], [-1.923, 5.552, -4.318], [-3.846, 2.221, -4.318], [-11.539, 2.221, -4.318], [0.0, 2.221, -4.318], [-7.693, 2.221, -4.318], [-9.616, -1.11, -4.318], [-5.77, -1.11, -1.963], [-1.923, 5.552, -1.963], [-3.846, 2.221, -1.963], [-11.539, 2.221, -1.963], [0.0, 2.221, -1.963], [-7.693, 2.221, -1.963], [-9.616, -1.11, -1.963], [-3.846, 0.0, -1.178], [0.0, 6.662, -1.178], [-1.923, 3.331, -1.178], [-9.616, 3.331, -1.178], [-11.539, 0.0, -1.178], [-5.77, 3.331, -1.178], [-7.693, 0.0, -1.178], [-3.846, 0.0, 1.178], [0.0, 6.662, 1.178], [-1.923, 3.331, 1.178], [-9.616, 3.331, 1.178], [-11.539, 0.0, 1.178], [-5.77, 3.331, 1.178], [-7.693, 0.0, 1.178], [-1.923, 1.11, 1.963], [-11.539, -2.221, 1.963], [0.0, 4.442, 1.963], [-7.693, 4.442, 1.963], [-9.616, 1.11, 1.963], [-3.846, 4.442, 1.963], [-5.77, 1.11, 1.963], [-1.923, 1.11, 4.318], [-11.539, -2.221, 4.318], [0.0, 4.442, 4.318], [-7.693, 4.442, 4.318], [-9.616, 1.11, 4.318], [-3.846, 4.442, 4.318], [-5.77, 1.11, 4.318], [0.0, 2.221, 5.104], [-9.616, -1.11, 5.104], [-11.539, 2.221, 5.104], [-5.77, -1.11, 5.104], [-7.693, 2.221, 5.104], [-1.923, 5.552, 5.104], [-3.846, 2.221, 5.104], [-3.908, 2.187, 7.414], [-1.877, 5.532, 7.426], [-5.77, -1.147, 7.442], [-11.523, 2.203, 7.504], [-0.009, 2.155, 7.476], [-7.648, 2.259, 7.525], [-9.615, -1.14, 7.496], [-1.975, 3.289, 8.05], [-3.813, -0.042, 8.147], [-11.562, -0.04, 8.262], [-7.688, 0.007, 8.241], [-13.444, 3.267, 8.42], [-9.606, 3.294, 8.425], [-5.693, 3.348, 8.443], [-2.457, 3.554, 10.269], [-4.362, -0.46, 10.356], [-0.368, 4.855, 10.644], [-11.73, 0.355, 10.587], [-9.735, 1.633, 10.703], [-7.737, 0.4, 10.589], [-5.678, 1.506, 10.674], [-5.092, 3.891, 10.824], [-13.458, -2.888, 10.884], [-9.474, 3.886, 10.888], [-7.238, -1.839, 11.406], [-1.933, 1.635, 11.52], [-11.486, -1.714, 11.824], [-4.084, 0.549, 12.525], [-3.889, 4.877, 12.65], [-2.352, 4.406, 12.902], [-5.231, 2.62, 12.913], [-1.486, 3.096, 13.35], [-7.854, -0.955, 13.395], [-11.477, -1.548, 13.493], [-6.705, 2.588, 13.618], [-9.246, 2.892, 13.688], [-12.035, 2.259, 13.642], [-1.062, -0.103, 13.933], [-5.828, -0.118, 13.997], [-4.422, 3.766, 14.066], [-10.18, 0.468, 14.162], [-0.355, 3.89, 14.284], [-10.526, 2.052, 14.252], [-2.532, 0.556, 14.307], [-7.844, 3.586, 14.288], [-2.234, 2.177, 14.476], [-13.413, 2.283, 14.669], [-11.045, -0.8, 14.957], [-4.174, 3.506, 15.739], [-3.076, 0.064, 15.796], [-10.632, 2.655, 15.759], [-12.046, 0.191, 15.989], [-7.729, 3.311, 15.919], [-12.235, -2.81, 16.057], [-9.898, -1.114, 16.12], [-5.196, 0.113, 16.154], [-5.082, 2.193, 16.137], [-0.703, 5.349, 16.208], [-5.111, 4.722, 16.344], [-0.615, 3.377, 16.367], [-2.733, 3.52, 16.501], [-0.454, 1.393, 16.419], [-7.141, 0.161, 16.592], [-9.121, 2.164, 17.01], [-6.272, 3.403, 17.437], [-10.622, 0.205, 17.455], [-1.711, 0.102, 17.381], [-0.9, 3.385, 18.315], [-5.312, 0.098, 18.296], [-9.91, 3.351, 18.32], [-2.849, 5.466, 18.505], [-7.546, 2.034, 18.374], [-11.862, -1.18, 18.513], [-2.866, 3.434, 18.579], [-7.275, -0.035, 18.518], [-11.875, 3.461, 18.506], [-2.866, 1.378, 18.477], [-7.324, -2.021, 18.569], [-11.835, 1.428, 18.534], [-4.869, 3.434, 18.838], [-9.255, -0.098, 18.781], [-0.366, 0.156, 18.833], [-8.434, 3.407, 19.722], [-12.933, 0.097, 19.651], [-3.9, 0.082, 19.623], [-3.056, 3.347, 20.573], [-7.542, -0.032, 20.493], [-12.037, 3.45, 20.546], [-4.959, -1.237, 20.79], [-9.538, 2.102, 20.757], [-0.511, 2.159, 20.875], [-5.07, 3.362, 20.805], [-9.503, 0.061, 20.728], [-0.542, 0.106, 20.821], [-5.068, 1.354, 20.684], [-9.477, -1.972, 20.871], [-0.584, 4.728, 20.781], [-7.018, 3.3, 21.084], [-11.481, 0.156, 20.926], [-2.495, 0.123, 20.983], [-10.65, 3.406, 21.873], [-1.674, 3.525, 21.952], [-6.101, 0.023, 21.767]]}, "structure_relaxed_in_r2scan": {"lattice_angstrom": [[0.0, 6.662, 0.0], [-13.463, -3.331, 0.0], [-2.043, 0.807, 36.863]], "species": ["O", "O", "Ir", "O", "O", "O", "O", "O", "Ir", "O", "O", "Ir", "O", "O", "Si", "Si", "O", "Si", "Si", "Ir", "O", "O", "O", "O", "Si", "Si", "Si", "O", "Si", "O", "O", "O", "Si", "O", "Si", "Si", "Ir", "O", "Ir", "Si", "Si", "Si", "O", "O", "Si", "Si", "Si", "Si", "Si", "Si", "Si", "Si", "Si", "Si", "Si", "Si", "Si", "Si", "Si", "Si", "Si", "Si", "Si", "Si", "Si", "Si", "Si", "Si", "Si", "Si", "Si", "Si", "Si", "Si", "Si", "Si", "Si", "Si", "Si", "Si", "Si", "Si", "Si", "Si", "Si", "Si", "Si", "Si", "Si", "Si", "Si", "Si", "Si", "Si", "Si", "Si", "Si", "Si", "Si", "Si", "Si", "Si", "Si", "Si", "Si", "Si", "Si", "Si", "Si", "Si", "Si", "Si", "Si", "Si", "Si", "Si", "Si", "Si", "Si", "Si", "Si", "Si", "Si", "Si", "Si", "Si", "Si", "Si", "Si", "Si", "Si", "Si", "Ir", "Si", "Si", "Si", "Si", "Si", "Ir", "Si", "O", "Si", "Si", "Ir", "O", "O", "O", "O", "O", "Si", "O", "O", "O", "Si", "Si", "Si", "O", "Si", "Si", "Si", "O", "O", "O", "O", "Ir", "O", "Ir", "O", "O", "O", "Ir", "O", "O", "O", "Ir", "Ir", "Ir", "Ir", "O", "O", "O", "O", "O", "O", "Ir", "Ir", "Ir", "O", "O", "O", "O", "O", "O", "Ir", "Ir", "Ir", "O", "O", "O", "O", "O", "O", "Ir", "Ir", "Ir", "O", "O", "O", "O", "O", "O", "Ir", "Ir", "Ir"], "cartesian_positions_angstrom": [[-7.67, -0.643, -14.147], [-9.776, 1.099, -14.011], [-9.662, -0.873, -14.012], [-0.653, 3.812, -13.874], [-9.549, 3.777, -13.912], [-5.029, 4.428, -13.83], [-2.562, -0.548, -13.776], [-7.197, 2.201, -13.574], [-0.517, 5.695, -13.734], [-0.667, 1.177, -13.638], [-11.611, -0.467, -13.497], [-5.151, 2.424, -13.499], [-3.129, 2.211, -13.901], [-5.547, 0.275, -13.293], [-2.252, 0.99, -13.274], [-7.275, 0.604, -13.119], [-11.974, 2.249, -13.825], [-11.135, 1.107, -12.913], [-5.311, -1.259, -12.575], [-9.931, -2.241, -12.058], [-6.728, -1.486, -11.873], [-10.041, 1.383, -11.592], [-2.574, 0.75, -11.653], [-4.153, 5.366, -11.468], [-0.261, 5.461, -11.461], [-8.46, 1.165, -11.127], [-5.071, 2.499, -11.132], [-12.404, 0.944, -11.492], [-8.001, -2.058, -11.008], [-1.515, 4.629, -10.818], [-10.813, -1.214, -10.697], [-5.088, 0.899, -10.715], [-3.702, 0.038, -10.645], [-3.554, 2.937, -10.577], [-12.28, -0.58, -10.448], [-1.934, 3.131, -10.263], [-0.513, 1.215, -10.618], [-8.264, -0.382, -10.124], [-7.341, 2.85, -9.728], [-8.07, -0.263, -8.421], [-0.06, 0.289, -8.539], [-9.23, 2.952, -8.365], [-6.825, 0.813, -8.357], [-10.421, 4.043, -8.34], [-5.483, 3.453, -8.286], [-3.599, 0.086, -8.276], [-11.852, 0.139, -8.237], [-1.862, 3.437, -7.99], [-5.469, 1.264, -7.476], [-7.489, 4.334, -7.498], [-9.817, 0.92, -7.453], [-3.719, 4.61, -7.432], [-11.732, -2.066, -7.476], [-0.08, 4.772, -7.448], [-1.816, 1.222, -7.376], [-7.693, 4.442, -5.104], [-3.846, 4.442, -5.104], [-5.77, 1.11, -5.104], [0.0, 4.442, -5.104], [-1.923, 1.11, -5.104], [-9.616, 1.11, -5.104], [-11.539, -2.221, -5.104], [-5.77, -1.11, -4.318], [-1.923, 5.552, -4.318], [-3.846, 2.221, -4.318], [-11.539, 2.221, -4.318], [0.0, 2.221, -4.318], [-7.693, 2.221, -4.318], [-9.616, -1.11, -4.318], [-5.77, -1.11, -1.963], [-1.923, 5.552, -1.963], [-3.846, 2.221, -1.963], [-11.539, 2.221, -1.963], [0.0, 2.221, -1.963], [-7.693, 2.221, -1.963], [-9.616, -1.11, -1.963], [-3.846, 0.0, -1.178], [0.0, 6.662, -1.178], [-1.923, 3.331, -1.178], [-9.616, 3.331, -1.178], [-11.539, 0.0, -1.178], [-5.77, 3.331, -1.178], [-7.693, 0.0, -1.178], [-3.846, 0.0, 1.178], [0.0, 6.662, 1.178], [-1.923, 3.331, 1.178], [-9.616, 3.331, 1.178], [-11.539, 0.0, 1.178], [-5.77, 3.331, 1.178], [-7.693, 0.0, 1.178], [-1.923, 1.11, 1.963], [-11.539, -2.221, 1.963], [0.0, 4.442, 1.963], [-7.693, 4.442, 1.963], [-9.616, 1.11, 1.963], [-3.846, 4.442, 1.963], [-5.77, 1.11, 1.963], [-1.923, 1.11, 4.318], [-11.539, -2.221, 4.318], [0.0, 4.442, 4.318], [-7.693, 4.442, 4.318], [-9.616, 1.11, 4.318], [-3.846, 4.442, 4.318], [-5.77, 1.11, 4.318], [0.0, 2.221, 5.104], [-9.616, -1.11, 5.104], [-11.539, 2.221, 5.104], [-5.77, -1.11, 5.104], [-7.693, 2.221, 5.104], [-1.923, 5.552, 5.104], [-3.846, 2.221, 5.104], [-3.915, 2.2, 7.401], [-1.887, 5.562, 7.441], [-5.779, -1.138, 7.432], [-11.524, 2.254, 7.512], [0.008, 2.203, 7.463], [-7.627, 2.286, 7.529], [-9.619, -1.09, 7.474], [-1.968, 3.301, 8.034], [-3.841, -0.03, 8.18], [-11.552, 0.011, 8.261], [-7.695, 0.026, 8.232], [-13.442, 3.339, 8.373], [-9.591, 3.372, 8.343], [-5.682, 3.376, 8.401], [-2.507, 3.309, 10.266], [-4.333, -0.638, 10.361], [-0.434, 4.583, 10.77], [-11.728, 0.158, 10.656], [-9.674, 1.355, 10.956], [-7.661, 0.224, 10.639], [-5.595, 1.342, 10.692], [-5.025, 3.717, 10.781], [-13.471, -3.108, 10.846], [-9.468, 3.67, 10.784], [-7.189, -2.079, 11.327], [-1.94, 1.402, 11.541], [-11.478, -1.96, 11.8], [-4.045, 0.366, 12.515], [-3.811, 4.711, 12.6], [-2.277, 4.202, 12.876], [-5.128, 2.475, 12.899], [-1.441, 2.886, 13.368], [-7.831, -1.157, 13.283], [-11.43, -1.735, 13.459], [-6.618, 2.416, 13.594], [-9.194, 2.612, 13.631], [-12.024, 2.07, 13.653], [-1.057, -0.288, 13.949], [-5.796, -0.311, 13.934], [-4.36, 3.63, 14.071], [-10.187, 0.272, 14.21], [-0.34, 3.715, 14.326], [-10.508, 1.859, 14.256], [-2.534, 0.387, 14.294], [-7.808, 3.382, 14.22], [-2.21, 2.003, 14.504], [-13.402, 2.11, 14.685], [-11.065, -0.99, 14.981], [-4.15, 3.337, 15.734], [-3.084, -0.108, 15.782], [-10.592, 2.568, 15.714], [-12.042, 0.075, 16.0], [-7.712, 3.045, 15.861], [-12.237, -2.933, 16.015], [-9.95, -1.298, 16.194], [-5.224, -0.079, 16.109], [-5.063, 2.031, 16.151], [-0.676, 5.21, 16.237], [-5.082, 4.548, 16.366], [-0.609, 3.239, 16.387], [-2.715, 3.376, 16.515], [-0.484, 1.26, 16.428], [-7.102, -0.085, 16.591], [-9.131, 2.091, 17.004], [-6.256, 3.238, 17.42], [-10.6, 0.094, 17.458], [-1.719, -0.032, 17.367], [-0.9, 3.266, 18.32], [-5.293, -0.052, 18.314], [-9.917, 3.154, 18.349], [-2.837, 5.339, 18.487], [-7.543, 1.881, 18.356], [-11.885, -1.291, 18.491], [-2.865, 3.311, 18.575], [-7.251, -0.205, 18.504], [-11.882, 3.374, 18.473], [-2.869, 1.258, 18.463], [-7.312, -2.183, 18.555], [-11.844, 1.307, 18.519], [-4.86, 3.298, 18.825], [-9.226, -0.253, 18.772], [-0.371, 0.043, 18.823], [-8.408, 3.254, 19.733], [-12.925, -0.017, 19.638], [-3.883, -0.047, 19.613], [-3.073, 3.24, 20.557], [-7.516, -0.176, 20.464], [-12.043, 3.344, 20.524], [-4.929, -1.369, 20.802], [-9.524, 1.955, 20.732], [-0.519, 2.056, 20.872], [-5.065, 3.222, 20.806], [-9.476, -0.065, 20.701], [-0.528, -0.021, 20.796], [-5.062, 1.22, 20.66], [-9.465, -2.102, 20.849], [-0.576, 4.612, 20.747], [-7.004, 3.158, 21.079], [-11.451, 0.047, 20.887], [-2.472, -0.007, 20.938], [-10.656, 3.275, 21.831], [-1.68, 3.408, 21.932], [-6.082, -0.098, 21.748]]}}, {"contact_face": "(001)", "contact_strains_percent": [5.0, 1.0], "area_angstrom2": 64.1, "formula": "Ir21O54Si80", "electron_barrier_eV": 0.49, "hole_barrier_eV": 0.63, "interface_energy_J_per_m2": -5.66, "rough_electron_barriers_at_the_semiconductors_upper_and_lower_faces_from_the_field_in_its_middle_eV": [0.76, 0.21], "k_mesh": [4, 4, 1], "largest_force_eV_per_angstrom": 0.059, "relaxation_settled": true, "thickest_mixed_layer_angstrom": 3.8, "contact_atoms": 75, "contact_atoms_over_3.6_angstrom_from_the_semiconductors": 26, "structure_from_the_learned_potential": {"lattice_angstrom": [[0.0, 6.662, 0.0], [-9.616, -3.331, 0.0], [0.555, 1.511, 37.108]], "species": ["Ir", "Ir", "Ir", "O", "O", "O", "O", "O", "O", "O", "Ir", "O", "O", "O", "O", "O", "Ir", "Ir", "Si", "Si", "Si", "O", "O", "O", "Si", "O", "O", "O", "Si", "Si", "O", "Si", "Si", "Si", "Si", "Si", "Si", "Si", "Si", "Si", "Si", "Si", "Si", "Si", "Si", "Si", "Si", "Si", "Si", "Si", "Si", "Si", "Si", "Si", "Si", "Si", "Si", "Si", "Si", "Si", "Si", "Si", "Si", "Si", "Si", "Si", "Si", "Si", "Si", "Si", "Si", "Si", "Si", "Si", "Si", "Si", "Si", "Si", "Si", "Si", "Si", "Si", "Si", "Si", "Si", "Si", "Si", "Si", "Si", "Si", "Si", "Si", "Si", "Si", "Si", "Si", "Si", "Si", "Ir", "Si", "O", "O", "O", "Si", "Si", "Si", "O", "O", "Ir", "O", "Si", "O", "O", "O", "Si", "O", "O", "Ir", "Si", "O", "O", "O", "O", "O", "O", "Ir", "Ir", "Ir", "O", "O", "O", "Ir", "Ir", "Ir", "O", "O", "O", "Ir", "Ir", "Ir", "O", "O", "O", "O", "O", "O", "O", "O", "O", "Ir", "Ir", "Ir", "O", "O", "O"], "cartesian_positions_angstrom": [[-0.133, 2.768, -14.162], [-3.326, -0.412, -14.071], [-6.532, 2.967, -14.07], [-5.271, -0.424, -14.115], [-2.056, 2.829, -14.124], [-7.805, -0.434, -14.056], [-1.357, 6.173, -14.018], [-4.552, 2.995, -14.079], [-8.492, 2.82, -14.035], [-0.307, 1.4, -12.523], [-0.13, 5.943, -12.484], [-0.28, 3.91, -12.472], [-3.438, 0.891, -12.41], [-6.471, 4.266, -12.358], [-6.363, 1.799, -12.36], [-3.509, 5.074, -12.337], [-3.542, 2.981, -12.391], [-6.369, -0.276, -12.319], [-5.635, 3.085, -11.523], [-4.23, -0.286, -11.513], [-0.503, 2.616, -11.46], [-8.394, 1.775, -10.678], [-1.397, 5.71, -10.798], [-1.822, 2.749, -10.472], [-7.617, 0.17, -10.486], [-8.962, -0.831, -10.34], [-5.926, 3.223, -9.932], [-3.957, -0.066, -9.935], [-0.015, 5.987, -10.072], [-1.655, 3.033, -8.784], [-2.97, 3.889, -8.471], [-5.91, 3.36, -8.289], [-3.902, 0.069, -8.305], [-7.501, 0.075, -8.158], [0.031, 6.62, -7.937], [-9.553, 0.964, -7.514], [-1.936, 1.059, -7.505], [-4.09, 4.575, -7.483], [-7.696, -2.146, -7.423], [-5.692, 1.231, -7.391], [-7.693, -2.221, -5.104], [-3.846, 4.442, -5.104], [-5.77, 1.11, -5.104], [0.0, 4.442, -5.104], [-1.923, 1.11, -5.104], [-5.77, -1.11, -4.318], [-1.923, 5.552, -4.318], [-3.846, 2.221, -4.318], [-7.693, 2.221, -4.318], [0.0, 2.221, -4.318], [-5.77, -1.11, -1.963], [-1.923, 5.552, -1.963], [-3.846, 2.221, -1.963], [-7.693, 2.221, -1.963], [0.0, 2.221, -1.963], [-3.846, 0.0, -1.178], [0.0, 6.662, -1.178], [-1.923, 3.331, -1.178], [-5.77, 3.331, -1.178], [-7.693, 0.0, -1.178], [-3.846, 0.0, 1.178], [0.0, 6.662, 1.178], [-1.923, 3.331, 1.178], [-5.77, 3.331, 1.178], [-7.693, 0.0, 1.178], [-1.923, 1.11, 1.963], [-7.693, -2.221, 1.963], [0.0, 4.442, 1.963], [-3.846, 4.442, 1.963], [-5.77, 1.11, 1.963], [-1.923, 1.11, 4.318], [-7.693, -2.221, 4.318], [0.0, 4.442, 4.318], [-3.846, 4.442, 4.318], [-5.77, 1.11, 4.318], [0.0, 2.221, 5.104], [-5.77, -1.11, 5.104], [-7.693, 2.221, 5.104], [-1.923, 5.552, 5.104], [-3.846, 2.221, 5.104], [-1.904, 5.577, 7.433], [-0.027, 2.19, 7.44], [-5.774, -1.111, 7.464], [-3.88, 2.203, 7.468], [-7.663, 2.228, 7.51], [-1.96, 3.356, 8.133], [-7.737, -0.039, 8.223], [-3.831, -0.032, 8.266], [-9.604, 3.316, 8.302], [-5.728, 3.379, 8.358], [-1.947, 3.456, 10.431], [-7.813, -0.241, 10.565], [-3.813, 0.049, 10.621], [-9.501, -3.204, 10.68], [-6.023, 3.36, 10.774], [-5.932, 1.037, 11.07], [-1.898, 1.266, 11.202], [-0.026, 4.449, 11.253], [-7.762, -2.151, 11.855], [-3.172, 4.776, 11.946], [-4.732, 3.975, 12.048], [-0.309, 3.914, 12.894], [-1.842, 1.415, 12.869], [-5.86, 0.784, 13.318], [-5.856, 4.408, 13.333], [-8.763, -0.634, 13.359], [-4.378, 1.562, 13.363], [-5.307, -0.74, 13.762], [-1.886, 5.056, 13.89], [-7.562, 0.397, 13.949], [-2.951, 1.297, 14.015], [-9.434, -1.34, 14.666], [-5.137, 3.718, 14.71], [-2.764, -0.042, 14.911], [-3.454, 3.98, 15.167], [-9.48, 2.558, 15.22], [-2.854, 2.416, 15.245], [-6.241, 0.219, 15.544], [-9.312, -2.571, 15.717], [-8.004, -2.282, 16.686], [-3.958, 4.526, 16.659], [-4.84, 0.915, 16.804], [-1.549, 4.335, 16.75], [-7.255, 1.208, 16.812], [-0.857, 1.115, 16.832], [-5.951, 4.616, 16.703], [-2.868, 0.998, 16.841], [-9.265, 1.164, 16.831], [-2.764, -0.273, 18.358], [-9.155, -0.2, 18.346], [-5.938, 3.144, 18.312], [-2.742, 4.376, 18.302], [-9.188, -2.235, 18.405], [-6.003, 1.133, 18.375], [-2.843, 2.319, 18.348], [-9.16, 2.395, 18.4], [-6.093, -0.953, 18.363], [-2.771, 1.055, 19.924], [-9.177, 1.056, 19.903], [-5.975, 4.412, 19.896], [-4.744, 1.072, 19.931], [-1.541, 4.347, 19.897], [-7.939, -2.286, 19.942], [-0.8, 1.065, 19.952], [-7.226, 1.145, 19.938], [-4.009, 4.426, 19.895], [-2.726, -0.223, 21.487], [-9.148, -0.295, 21.42], [-5.954, 3.151, 21.491], [-2.754, 4.405, 21.476], [-9.17, -2.314, 21.516], [-5.991, 1.104, 21.505], [-2.746, 2.364, 21.464], [-9.187, 2.317, 21.49], [-6.029, -0.934, 21.458]]}, "structure_relaxed_in_r2scan": {"lattice_angstrom": [[0.0, 6.662, 0.0], [-9.616, -3.331, 0.0], [0.569, 1.511, 37.064]], "species": ["Ir", "Ir", "Ir", "O", "O", "O", "O", "O", "O", "O", "Ir", "O", "O", "O", "O", "O", "Ir", "Ir", "Si", "Si", "Si", "O", "O", "O", "Si", "O", "O", "O", "Si", "Si", "O", "Si", "Si", "Si", "Si", "Si", "Si", "Si", "Si", "Si", "Si", "Si", "Si", "Si", "Si", "Si", "Si", "Si", "Si", "Si", "Si", "Si", "Si", "Si", "Si", "Si", "Si", "Si", "Si", "Si", "Si", "Si", "Si", "Si", "Si", "Si", "Si", "Si", "Si", "Si", "Si", "Si", "Si", "Si", "Si", "Si", "Si", "Si", "Si", "Si", "Si", "Si", "Si", "Si", "Si", "Si", "Si", "Si", "Si", "Si", "Si", "Si", "Si", "Si", "Si", "Si", "Si", "Si", "Ir", "Si", "O", "O", "O", "Si", "Si", "Si", "O", "O", "Ir", "O", "Si", "O", "O", "O", "Si", "O", "O", "Ir", "Si", "O", "O", "O", "O", "O", "O", "Ir", "Ir", "Ir", "O", "O", "O", "Ir", "Ir", "Ir", "O", "O", "O", "Ir", "Ir", "Ir", "O", "O", "O", "O", "O", "O", "O", "O", "O", "Ir", "Ir", "Ir", "O", "O", "O"], "cartesian_positions_angstrom": [[-0.132, 2.77, -14.161], [-3.335, -0.396, -14.05], [-6.53, 2.967, -14.057], [-5.271, -0.415, -14.101], [-2.052, 2.846, -14.099], [-7.812, -0.449, -14.041], [-1.379, 6.198, -14.005], [-4.562, 2.997, -14.05], [-8.482, 2.845, -14.042], [-0.314, 1.409, -12.538], [-0.112, 5.952, -12.487], [-0.237, 3.913, -12.467], [-3.428, 0.906, -12.402], [-6.49, 4.26, -12.356], [-6.39, 1.801, -12.357], [-3.499, 5.085, -12.327], [-3.563, 2.993, -12.362], [-6.361, -0.282, -12.278], [-5.656, 3.081, -11.51], [-4.227, -0.273, -11.494], [-0.501, 2.617, -11.463], [-8.382, 1.73, -10.586], [-1.385, 5.717, -10.811], [-1.818, 2.758, -10.468], [-7.625, 0.14, -10.453], [-8.971, -0.865, -10.338], [-5.975, 3.206, -9.916], [-3.894, -0.048, -9.92], [-0.0, 6.004, -10.091], [-1.668, 3.043, -8.774], [-2.996, 3.906, -8.516], [-5.919, 3.351, -8.279], [-3.898, 0.066, -8.293], [-7.523, 0.077, -8.125], [0.031, 6.637, -7.946], [-9.562, 0.99, -7.502], [-1.94, 1.06, -7.503], [-4.093, 4.566, -7.484], [-7.698, -2.151, -7.418], [-5.694, 1.224, -7.396], [-7.693, -2.221, -5.104], [-3.846, 4.442, -5.104], [-5.77, 1.11, -5.104], [0.0, 4.442, -5.104], [-1.923, 1.11, -5.104], [-5.77, -1.11, -4.318], [-1.923, 5.552, -4.318], [-3.846, 2.221, -4.318], [-7.693, 2.221, -4.318], [0.0, 2.221, -4.318], [-5.77, -1.11, -1.963], [-1.923, 5.552, -1.963], [-3.846, 2.221, -1.963], [-7.693, 2.221, -1.963], [0.0, 2.221, -1.963], [-3.846, 0.0, -1.178], [0.0, 6.662, -1.178], [-1.923, 3.331, -1.178], [-5.77, 3.331, -1.178], [-7.693, 0.0, -1.178], [-3.846, 0.0, 1.178], [0.0, 6.662, 1.178], [-1.923, 3.331, 1.178], [-5.77, 3.331, 1.178], [-7.693, 0.0, 1.178], [-1.923, 1.11, 1.963], [-7.693, -2.221, 1.963], [0.0, 4.442, 1.963], [-3.846, 4.442, 1.963], [-5.77, 1.11, 1.963], [-1.923, 1.11, 4.318], [-7.693, -2.221, 4.318], [0.0, 4.442, 4.318], [-3.846, 4.442, 4.318], [-5.77, 1.11, 4.318], [0.0, 2.221, 5.104], [-5.77, -1.11, 5.104], [-7.693, 2.221, 5.104], [-1.923, 5.552, 5.104], [-3.846, 2.221, 5.104], [-1.915, 5.567, 7.426], [-0.036, 2.184, 7.433], [-5.787, -1.119, 7.468], [-3.895, 2.204, 7.478], [-7.678, 2.217, 7.523], [-1.965, 3.347, 8.129], [-7.753, -0.06, 8.23], [-3.832, -0.039, 8.244], [-9.623, 3.307, 8.291], [-5.748, 3.37, 8.378], [-1.915, 3.457, 10.436], [-7.837, -0.276, 10.562], [-3.76, 0.051, 10.596], [-9.501, -3.176, 10.659], [-6.088, 3.3, 10.778], [-5.906, 0.966, 11.008], [-1.866, 1.285, 11.223], [0.012, 4.475, 11.24], [-7.779, -2.179, 11.901], [-3.188, 4.764, 11.903], [-4.748, 3.966, 12.023], [-0.268, 3.964, 12.898], [-1.839, 1.426, 12.894], [-5.842, 0.723, 13.249], [-5.85, 4.385, 13.33], [-8.735, -0.596, 13.369], [-4.393, 1.55, 13.353], [-5.255, -0.765, 13.724], [-1.926, 5.045, 13.883], [-7.494, 0.448, 13.895], [-2.968, 1.286, 14.019], [-9.39, -1.245, 14.721], [-5.148, 3.691, 14.708], [-2.767, -0.055, 14.907], [-3.481, 3.959, 15.166], [-9.416, 2.604, 15.232], [-2.88, 2.394, 15.255], [-6.183, 0.255, 15.543], [-9.285, -2.524, 15.726], [-7.998, -2.238, 16.719], [-3.949, 4.513, 16.654], [-4.81, 0.927, 16.826], [-1.52, 4.383, 16.77], [-7.222, 1.273, 16.779], [-0.848, 1.124, 16.833], [-5.962, 4.622, 16.712], [-2.853, 0.997, 16.85], [-9.244, 1.186, 16.82], [-2.744, -0.261, 18.362], [-9.15, -0.179, 18.322], [-5.924, 3.143, 18.316], [-2.729, 4.388, 18.288], [-9.185, -2.209, 18.393], [-5.988, 1.162, 18.382], [-2.827, 2.331, 18.346], [-9.123, 2.416, 18.383], [-6.089, -0.946, 18.364], [-2.764, 1.061, 19.919], [-9.169, 1.066, 19.878], [-5.96, 4.415, 19.881], [-4.724, 1.077, 19.935], [-1.526, 4.368, 19.881], [-7.922, -2.275, 19.925], [-0.802, 1.066, 19.945], [-7.219, 1.148, 19.935], [-4.0, 4.431, 19.877], [-2.728, -0.209, 21.477], [-9.143, -0.279, 21.381], [-5.936, 3.153, 21.472], [-2.738, 4.42, 21.464], [-9.161, -2.299, 21.486], [-5.98, 1.102, 21.498], [-2.74, 2.372, 21.443], [-9.181, 2.324, 21.457], [-6.008, -0.938, 21.433]]}}], "notes_on_the_results": {"notes": ["the chemical potentials given are in the middle of the range that the two crystals allow; the search could add or remove atoms at those, as if from a reservoir, and the interface energy includes what that gained; had the two crystals been their only source, with pure elements left over, the same cells would give about −4.8 J/m², or less if those elements reacted in turn", "in all of its cells the two crystals have mixed, so the interface isn't abrupt: the barrier there is that of the mixed layer found, and not of the contact's own crystal and face, and the interface energy includes the heat of that reaction, as far as this thin cell and short search let it go"]}, "run_times": ["structure search with the learned potential PET-MAD, 6 runs (155 to 277 atoms): 556 to 1,849 s each on 16 vCPUs (AMD EPYC, Intel Xeon).", "r²SCAN relaxation in our DFT code, 2 runs (155 to 214 atoms): 152 to 612 s each on 16 vCPUs (AMD EPYC).", "r²SCAN single point in our DFT code (214 atoms): 836 s on 16 vCPUs (AMD EPYC).", "r²SCAN single point in our DFT code (155 atoms): 128 s on 16 vCPUs (AMD EPYC)."]}